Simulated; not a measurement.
{"formula": "Sr2CaWO6", "space_group": "P2_1/c", "property": "relaxed structure and ground state", "method": {"name": "optB88-vdW", "program": "VASP 6.6.1", "in_general": "The crystal is relaxed with density functional theory in VASP, a plane-wave PAW code, using optB88-vdW, a nonlocal van der Waals functional, with spin. DFT starts from a learned potential's guess (PET-MAD or PET-OMat) where that lies near the starting structure, and from the starting structure too where the guess goes far. A few collinear magnetic orders are tried wherever a moment survives, and the relaxation keeps the starting symmetry unless such an order lowers it. All this is at 0 K, for perfectly ordered crystals, without zero-point energy, spin–orbit coupling or a Hubbard U. VASP gives the energies, forces and stresses, and our own optimiser moves the atoms and the cell, with the stress corrected for the finite cutoff."}, "values": {"volume_Å3_per_atom": 13.97, "density_g_per_cm3": 5.89, "formation_energy_eV_per_atom": -3.129, "band_gap_eV": 3.14, "least_direct_gap_eV": 3.19, "magnetic_order": "none"}, "structure": {"cell": {"a": 5.771, "b": 5.895, "c": 10.048, "beta": 125.19}, "sites": [["Sr", "4e", 0.2389, 0.0436, 0.7486], ["Ca", "2a", 0, 0, 0], ["W", "2d", 0.5, 0, 0.5], ["O", "4e", 0.1889, 0.1874, 0.4591], ["O", "4e", 0.2684, 0.7308, 0.4515], ["O", "4e", 0.3569, 0.0278, 0.2724]], "relaxed_in": "optB88-vdW", "starting_structure": "a measured one from the Crystallography Open Database", "before_relaxation": {"space_group": "P2_1/c", "cell": {"a": 5.8, "b": 5.813, "c": 10.047, "beta": 125.23}, "sites": [["Sr", "4e", 0.2488, 0.0358, 0.7498], ["Ca", "2a", 0, 0, 0], ["W", "2d", 0.5, 0, 0.5], ["O", "4e", 0.181, 0.169, 0.458], ["O", "4e", 0.299, 0.717, 0.46], ["O", "4e", 0.355, 0.018, 0.276]]}}, "measured": ["Measured at 293 K: a = 5.800 Å, b = 5.813 Å, c = 10.047 Å and β = 125.23° (Madariaga et al., Acta Crystallographica B, 2010; COD 2104688). The relaxed volume is 1.0% larger. In the measured cell, the relaxed fractional coordinates put every atom within 0.17 Å of its measured place."], "notes_on_the_results": {"notes": ["Relaxed Sr₂CaWO₆: space group P2_1/c, 20 atoms in the primitive cell, 13.97 Å³ per atom, 5.89 g/cm³", "Neighbours: Sr has 8 O at 2.50 to 2.92 Å [2 more O at 3.35 to 3.42 Å]. Ca has 6 O (2 at 2.29, 2 at 2.30 and 2 at 2.32 Å) [CaO₆ octahedron]. W has 6 O (4 at 1.94 and 2 at 1.95 Å) [WO₆ octahedron]. O1 has 1 W at 1.94 Å, 1 Ca at 2.30 Å and 3 Sr (1 at 2.52, 1 at 2.79 and 1 at 2.88 Å). O2 has 1 W at 1.95 Å, 1 Ca at 2.32 Å and 3 Sr (1 at 2.53, 1 at 2.76 and 1 at 2.92 Å). O3 has 1 W at 1.94 Å, 1 Ca at 2.29 Å and 2 Sr at 2.50 and 2.59 Å. The shortest Sr–Ca distance is 3.38 Å and Sr–W 3.39 Å.", "DFT ends in this structure both from the starting structure and from a learned potential's guess.", "Formation energy: −3.129 eV per atom, from fcc Sr (space group Fm-3m), fcc Ca (space group Fm-3m), bcc W (space group Im-3m) and O₂ molecules.", "Magnetism: no moments survive from a start with parallel spins.", "Band gap (optB88-vdW): 3.14 eV, indirect, from a point near k = (0.03, 0.37, 0.18) to Γ. The least direct gap is 3.19 eV, at Γ. Here k is in the reciprocal axes of the conventional cell."]}, "run_times": {"this_calculation": ["VASP, optB88-vdW single point, 3 runs (20 atoms): from 2.3 min (72 k-points) to 23 min (24 k-points, spin-polarised, light settings) on 32 vCPUs (Intel Xeon), summing to 30 min.", "The learned potential PET-OMat, finite-difference Hessian to precondition DFT's relaxation, 2 runs (20 atoms): 11 to 13 s each on 4 vCPUs (AMD EPYC).", "VASP, optB88-vdW relaxation, 2 runs (20 atoms): 3.6 min (24 k-points, 3 steps) and 6.0 min (12 k-points, 6 steps) on 32 vCPUs.", "VASP, optB88-vdW single point with band energies (20 atoms, 36 k-points, bands at 164 k-points): 14 min on 32 vCPUs (AMD EPYC).", "Together these used 29 vCPU-hours."]}}